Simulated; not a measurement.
{"material": "amorphous Ta₀.₉Hf₀.₁O₂.₄₅ on monolayer MoS₂", "family": "amorphous insulators on monolayer channels", "design": {"channel": "MoS2", "host": "Ta", "guest": "Hf", "share": 0.1, "nitrogen": 0}, "what": "one periodic stack of amorphous Ta₀.₉Hf₀.₁O₂.₄₅ and monolayer MoS₂, with two interfaces", "formula": "Hf3Mo12Ta28H8O80S24", "method": "A stack is periodic, with one perfect trigonal prismatic sheet of 12 formula units between the two faces of a film of the insulator. The film was melted and quenched alone by the learned potential PET-MAD, with every mass set to 25 u, and four hydrogens on each face, which extra anions balance (two H₂O in an oxide). Restraints kept it within 21 Å, the anions apart, and each hydrogen on an anion near its face. That potential, with D3's dispersion, laid the sheet on the film and set the stack's height. Then r²SCAN+rVV10 relaxed its atoms for up to about eight steps at Γ, and r²SCAN at one other k-point lined up the sheet and the film's middle by the potentials at their atoms. The insulator's edges are medians over 6 cells of the glass alone, which PET-MAD quenched and r²SCAN relaxed. They are from PBE0 with 1/ε∞ of exact exchange, in one snapshot of PET-MAD's zero-point and 300 K vibrations. The sheet is cut from the 2H crystal, as r²SCAN+rVV10 relaxes that. Its edges are the free sheet's in HSE06, each moved as spin–orbit coupling moves r²SCAN's. The code is our DFT code, but for the crystal, the spin–orbit shifts and the glass's ε∞, which are VASP's.", "check_against_measurements": {"summary": "This method failed its check, against 20 barriers for holes by photoemission on MoS₂ and WS₂ of one or more layers. A change of insulator was 1.31 eV off (root mean square), where 0.5 was allowed and predicting no change gives 1.28. The values were 1.0 eV off, and the worst, one each of TiO₂ and ZnO, 2.5 eV. Three changes of channel on silica were 0.95 eV off, against 0.57. Six conduction edges by internal photoemission were from 0.4 eV too low to 1.4 eV too high. These figures are from before hydrogen was tethered to the anions in the melt. The channel's gap, which the barrier for electrons subtracts, is unchecked, as are the density, the permittivity and the bonds.", "properties": {}}, "caveats": ["The barriers rest on the dipoles of the film's faces, which the potential and the assumed amount of hydrogen set, and the standard errors leave that out. The potential feels no long-range field, and nothing keeps a film unpolarised. So a stack's barriers are for the film's middle, between faces whose own can differ by 2 eV. An insulator that is grown on a sheet may meet it quite differently, and its screening of the sheet's gap isn't included.", "A stack has a gap if r²SCAN gives it over 0.3 eV at its one k-point. The others are averaged in, and the mean is unsound if they are the majority.", "By our own rule, a cell is partly crystallised if its cations' strongest Bragg peak is over half a perfect crystal's. Glassy ones have 0.15 to 0.4 of it, and some lie between.", "The hybrid's gaps of these glasses can miss those of real films by about 2 eV either way. Silica's is 9.9 eV against a measured 8.9 (Afanas'ev and Stesmans, 2000).", "The quick quench leaves defects in some films, such as molecules of water, or silicon with under four anions."], "this_stack": {"electron_barrier_ev": 1.935, "hole_barrier_ev": 1.597, "r2scan_gap_at_one_k_point_ev": 2.136}, "mean_of_all_stacks": {"electron_barrier_ev": 1.193, "hole_barrier_ev": 2.344, "percent_with_a_gap": 100.0}, "partly_crystallised": false, "strongest_bragg_peak_of_the_cations": 0.255, "closest_pair_across_without_hydrogen": {"atoms": "S–O", "angstrom": 3.02}, "hydrogens_on_no_anion": 0, "oxygens_with_two_or_more_hydrogens": 2, "quench_ps": 13.8, "structure_from_learned_potential": {"lattice_angstrom": [[11.0, 0.0, 0.0], [-5.5, 9.526, 0.0], [0.0, 0.0, 26.813]], "sites_fractional": [["Mo", 0.1575, 0.666, 0.0484], ["S", 0.8267, 0.3352, 0.9903], ["S", 0.8261, 0.3352, 0.1061], ["Mo", 0.3263, 0.0046, 0.0481], ["S", 0.9927, 0.6684, 0.9903], ["S", 0.9925, 0.6685, 0.1063], ["Mo", 0.1599, 0.1682, 0.0481], ["S", 0.8273, 0.8357, 0.9902], ["S", 0.827, 0.8357, 0.1062], ["Mo", 0.3269, 0.5018, 0.0481], ["S", 0.9935, 0.1688, 0.9903], ["S", 0.9936, 0.169, 0.1059], ["Mo", 0.4953, 0.8355, 0.0482], ["S", 0.1592, 0.5008, 0.9903], ["S", 0.1597, 0.5012, 0.1064], ["Mo", 0.4937, 0.3354, 0.048], ["S", 0.1593, 0.0021, 0.99], ["S", 0.1597, 0.0026, 0.1063], ["Mo", 0.6608, 0.669, 0.0482], ["S", 0.3267, 0.3352, 0.99], ["S", 0.3271, 0.3353, 0.106], ["Mo", 0.8272, 0.0021, 0.0482], ["S", 0.4945, 0.6688, 0.9902], ["S", 0.4942, 0.6687, 0.1062], ["Mo", 0.6596, 0.1685, 0.048], ["S", 0.3253, 0.8347, 0.9917], ["S", 0.3266, 0.8367, 0.1048], ["Mo", 0.8262, 0.5017, 0.0483], ["S", 0.4934, 0.1691, 0.9899], ["S", 0.4936, 0.1697, 0.106], ["Mo", 0.9935, 0.8358, 0.0483], ["S", 0.6604, 0.5025, 0.9902], ["S", 0.6597, 0.5021, 0.1061], ["Mo", 0.993, 0.3348, 0.0483], ["S", 0.6611, 0.0026, 0.9902], ["S", 0.6605, 0.0028, 0.1061], ["O", 0.9621, 0.308, 0.6891], ["Hf", 0.7626, 0.4953, 0.5654], ["Ta", 0.2033, 0.9896, 0.3082], ["O", 0.4017, 0.082, 0.4951], ["O", 0.8777, 0.2505, 0.3768], ["O", 0.1721, 0.0176, 0.4303], ["O", 0.0913, 0.7921, 0.7496], ["Ta", 0.3208, 0.1642, 0.7829], ["Ta", 0.9996, 0.8903, 0.722], ["O", 0.8294, 0.1995, 0.4903], ["O", 0.6688, 0.4646, 0.6431], ["O", 0.1671, 0.3363, 0.6285], ["O", 0.3621, 0.9045, 0.6979], ["O", 0.8028, 0.8411, 0.4806], ["O", 0.2878, 0.1982, 0.5644], ["O", 0.4644, 0.7476, 0.4871], ["O", 0.2085, 0.592, 0.3036], ["O", 0.7875, 0.0942, 0.629], ["O", 0.1136, 0.0447, 0.7693], ["Ta", 0.967, 0.8904, 0.4449], ["O", 0.9789, 0.0788, 0.4245], ["Ta", 0.5364, 0.3301, 0.6958], ["O", 0.0428, 0.585, 0.6858], ["O", 0.2426, 0.2096, 0.8401], ["O", 0.3168, 0.8928, 0.2905], ["O", 0.4468, 0.5972, 0.7835], ["Hf", 0.0915, 0.5001, 0.3714], ["Ta", 0.8447, 0.5421, 0.6823], ["O", 0.9826, 0.1103, 0.5514], ["Ta", 0.6139, 0.4399, 0.4508], ["O", 0.2096, 0.6912, 0.502], ["Hf", 0.4585, 0.7389, 0.8341], ["O", 0.4479, 0.4448, 0.6844], ["O", 0.4781, 0.6576, 0.569], ["O", 0.2665, 0.5771, 0.7051], ["O", 0.9399, 0.5375, 0.3407], ["O", 0.13, 0.3413, 0.3603], ["O", 0.3338, 0.7161, 0.2081], ["Ta", 0.3045, 0.615, 0.5393], ["O", 0.4056, 0.0595, 0.7979], ["O", 0.8373, 0.8477, 0.7676], ["O", 0.3661, 0.7971, 0.7778], ["Ta", 0.4486, 0.8038, 0.4225], ["O", 0.9646, 0.3223, 0.5768], ["Ta", 0.8734, 0.6598, 0.3532], ["O", 0.9683, 0.5852, 0.5508], ["O", 0.4731, 0.2081, 0.6348], ["Ta", 0.0737, 0.2002, 0.814], ["Ta", 0.3445, 0.4768, 0.7325], ["O", 0.745, 0.6882, 0.306], ["O", 0.9514, 0.0187, 0.6863], ["O", 0.1255, 0.9348, 0.6631], ["O", 0.6553, 0.7852, 0.8524], ["Ta", 0.5142, 0.9967, 0.7506], ["O", 0.4672, 0.3453, 0.7676], ["O", 0.2838, 0.6577, 0.3967], ["O", 0.2131, 0.0445, 0.2413], ["O", 0.8988, 0.1244, 0.7716], ["O", 0.6368, 0.1543, 0.5614], ["O", 0.7941, 0.5098, 0.4858], ["O", 0.8689, 0.7208, 0.6855], ["O", 0.6611, 0.9859, 0.7161], ["Ta", 0.1822, 0.6807, 0.7427], ["O", 0.6167, 0.968, 0.8082], ["Ta", 0.018, 0.641, 0.4849], ["O", 0.723, 0.4344, 0.7318], ["O", 0.1037, 0.0868, 0.3278], ["O", 0.8234, 0.0109, 0.3232], ["Ta", 0.6997, 0.8164, 0.3353], ["O", 0.3237, 0.6116, 0.8821], ["O", 0.6943, 0.9257, 0.5461], ["O", 0.5382, 0.7947, 0.2936], ["O", 0.936, 0.0416, 0.8554], ["O", 0.5728, 0.1713, 0.7213], ["O", 0.5738, 0.354, 0.5335], ["O", 0.1918, 0.3118, 0.7569], ["O", 0.3411, 0.9763, 0.5911], ["O", 0.5666, 0.7472, 0.3867], ["O", 0.0738, 0.3524, 0.8438], ["Ta", 0.3631, 0.1009, 0.4241], ["O", 0.6407, 0.9925, 0.4185], ["Ta", 0.0471, 0.4349, 0.6318], ["Ta", 0.1601, 0.2595, 0.566], ["O", 0.3546, 0.1045, 0.3514], ["O", 0.0451, 0.8151, 0.3214], ["O", 0.0183, 0.5055, 0.4388], ["O", 0.5776, 0.5764, 0.4785], ["O", 0.332, 0.1568, 0.7084], ["O", 0.1035, 0.557, 0.7906], ["O", 0.7389, 0.6634, 0.5647], ["O", 0.2062, 0.5931, 0.5991], ["O", 0.6231, 0.2506, 0.4298], ["O", 0.8654, 0.4424, 0.625], ["Ta", 0.4649, 0.1602, 0.5563], ["Ta", 0.3171, 0.0157, 0.6564], ["Ta", 0.3512, 0.7494, 0.277], ["O", 0.032, 0.823, 0.4983], ["O", 0.849, 0.8281, 0.3825], ["O", 0.4242, 0.2975, 0.4359], ["Ta", 0.6461, 0.7327, 0.526], ["O", 0.7012, 0.5259, 0.391], ["O", 0.4496, 0.8904, 0.8864], ["Ta", 0.7967, 0.1175, 0.5575], ["Ta", 0.8516, 0.1104, 0.6941], ["Ta", 0.7817, 0.9371, 0.8132], ["O", 0.3864, 0.9356, 0.4168], ["O", 0.0006, 0.1022, 0.227], ["O", 0.2307, 0.4242, 0.5232], ["O", 0.9724, 0.7196, 0.4176], ["Ta", 0.7462, 0.1807, 0.4288], ["Ta", 0.9951, 0.1503, 0.3618], ["H", 0.3397, 0.7735, 0.1798], ["H", 0.1451, 0.0719, 0.2302], ["H", 0.9542, 0.0981, 0.196], ["H", 0.9276, 0.0566, 0.2517], ["H", 0.3971, 0.8666, 0.9176], ["H", 0.0766, 0.4344, 0.825], ["H", 0.5012, 0.9906, 0.882], ["H", 0.2476, 0.5162, 0.8793]]}, "structure_after_r2scan": {"lattice_angstrom": [[11.0, 0.0, 0.0], [-5.5, 9.526, 0.0], [0.0, 0.0, 26.813]], "sites_fractional": [["Mo", 0.1324, 0.6741, 0.0452], ["S", 0.8005, 0.3422, 0.9869], ["S", 0.8003, 0.3423, 0.1034], ["Mo", 0.3004, 0.0105, 0.0451], ["S", 0.9668, 0.6755, 0.9869], ["S", 0.9668, 0.6753, 0.1035], ["Mo", 0.1341, 0.176, 0.0451], ["S", 0.8014, 0.8427, 0.9869], ["S", 0.8014, 0.8424, 0.1036], ["Mo", 0.3011, 0.5098, 0.045], ["S", 0.9673, 0.1759, 0.9869], ["S", 0.9676, 0.1759, 0.1035], ["Mo", 0.4686, 0.8424, 0.0453], ["S", 0.1334, 0.5084, 0.9869], ["S", 0.1341, 0.5088, 0.1035], ["Mo", 0.4674, 0.3427, 0.0449], ["S", 0.1338, 0.0096, 0.9867], ["S", 0.1341, 0.0099, 0.1037], ["Mo", 0.6348, 0.676, 0.0453], ["S", 0.3006, 0.3429, 0.9866], ["S", 0.301, 0.3429, 0.1032], ["Mo", 0.8011, 0.009, 0.0453], ["S", 0.4694, 0.6766, 0.9872], ["S", 0.4681, 0.6755, 0.1035], ["Mo", 0.6339, 0.1756, 0.0452], ["S", 0.2998, 0.8418, 0.9879], ["S", 0.3001, 0.8428, 0.1026], ["Mo", 0.8004, 0.5089, 0.0451], ["S", 0.4674, 0.1758, 0.9867], ["S", 0.4673, 0.1764, 0.1033], ["Mo", 0.9679, 0.8428, 0.0453], ["S", 0.6342, 0.5095, 0.9868], ["S", 0.6337, 0.5086, 0.1033], ["Mo", 0.9673, 0.3424, 0.0452], ["S", 0.6352, 0.0092, 0.9871], ["S", 0.6344, 0.0091, 0.1036], ["O", 0.9676, 0.3012, 0.6907], ["Hf", 0.7744, 0.4965, 0.5661], ["Ta", 0.2143, 0.9924, 0.3087], ["O", 0.4073, 0.0787, 0.4968], ["O", 0.8769, 0.2379, 0.3764], ["O", 0.1796, 0.0137, 0.4301], ["O", 0.1013, 0.7866, 0.7545], ["Ta", 0.3332, 0.1663, 0.7845], ["Ta", 0.0119, 0.8864, 0.7256], ["O", 0.8417, 0.2035, 0.4928], ["O", 0.6831, 0.4685, 0.644], ["O", 0.1761, 0.3318, 0.6301], ["O", 0.3679, 0.8916, 0.7011], ["O", 0.8065, 0.8344, 0.4791], ["O", 0.2975, 0.1992, 0.5638], ["O", 0.4706, 0.7398, 0.4872], ["O", 0.2194, 0.5936, 0.3016], ["O", 0.8017, 0.0854, 0.63], ["O", 0.1274, 0.0433, 0.772], ["Ta", 0.972, 0.8877, 0.4442], ["O", 0.9859, 0.0772, 0.4243], ["Ta", 0.544, 0.3362, 0.6951], ["O", 0.0522, 0.5763, 0.6903], ["O", 0.2562, 0.2103, 0.8416], ["O", 0.3294, 0.8942, 0.2928], ["O", 0.4607, 0.6014, 0.7881], ["Hf", 0.1041, 0.5042, 0.3691], ["Ta", 0.856, 0.5366, 0.6845], ["O", 0.9914, 0.1071, 0.5513], ["Ta", 0.6246, 0.4378, 0.4498], ["O", 0.2185, 0.6888, 0.5013], ["Hf", 0.4706, 0.7421, 0.8386], ["O", 0.4643, 0.4562, 0.6855], ["O", 0.4851, 0.6543, 0.5695], ["O", 0.2818, 0.5759, 0.7103], ["O", 0.9491, 0.5382, 0.3391], ["O", 0.1336, 0.34, 0.3597], ["O", 0.3421, 0.7312, 0.2059], ["Ta", 0.3112, 0.6125, 0.5402], ["O", 0.4197, 0.0627, 0.801], ["O", 0.8507, 0.8438, 0.7728], ["O", 0.3762, 0.7972, 0.7819], ["Ta", 0.4571, 0.8023, 0.4234], ["O", 0.9731, 0.3176, 0.5793], ["Ta", 0.883, 0.6605, 0.3519], ["O", 0.9782, 0.5809, 0.5498], ["O", 0.4817, 0.2164, 0.6351], ["Ta", 0.0848, 0.1997, 0.8167], ["Ta", 0.362, 0.477, 0.7377], ["O", 0.7541, 0.6861, 0.3048], ["O", 0.9602, 0.0099, 0.6893], ["O", 0.1466, 0.936, 0.6701], ["O", 0.6664, 0.7893, 0.8585], ["Ta", 0.5205, 0.9904, 0.7523], ["O", 0.4745, 0.3523, 0.7684], ["O", 0.2928, 0.6574, 0.396], ["O", 0.2269, 0.045, 0.2414], ["O", 0.9104, 0.1192, 0.7738], ["O", 0.641, 0.1434, 0.5634], ["O", 0.8027, 0.509, 0.4858], ["O", 0.8829, 0.7165, 0.6893], ["O", 0.6698, 0.9874, 0.7171], ["Ta", 0.1925, 0.6764, 0.7464], ["O", 0.6277, 0.9644, 0.809], ["Ta", 0.0259, 0.6385, 0.484], ["O", 0.7279, 0.4221, 0.7319], ["O", 0.1129, 0.0879, 0.3274], ["O", 0.8323, 0.0086, 0.3206], ["Ta", 0.707, 0.8148, 0.3327], ["O", 0.3335, 0.6128, 0.8854], ["O", 0.7035, 0.9223, 0.5456], ["O", 0.5486, 0.792, 0.2906], ["O", 0.9497, 0.0419, 0.8584], ["O", 0.5599, 0.1559, 0.7178], ["O", 0.5867, 0.3506, 0.5362], ["O", 0.2025, 0.313, 0.7598], ["O", 0.3532, 0.9793, 0.5969], ["O", 0.5772, 0.7536, 0.3856], ["O", 0.0832, 0.3502, 0.8468], ["Ta", 0.3704, 0.0986, 0.425], ["O", 0.6475, 0.9911, 0.425], ["Ta", 0.0582, 0.43, 0.6338], ["Ta", 0.1678, 0.2572, 0.5665], ["O", 0.3647, 0.1065, 0.3525], ["O", 0.056, 0.8178, 0.3221], ["O", 0.0258, 0.505, 0.4364], ["O", 0.5851, 0.5708, 0.4792], ["O", 0.3387, 0.1669, 0.7096], ["O", 0.115, 0.5559, 0.7954], ["O", 0.7488, 0.6633, 0.5648], ["O", 0.2121, 0.5901, 0.6004], ["O", 0.6342, 0.2512, 0.4314], ["O", 0.8804, 0.4456, 0.6259], ["Ta", 0.4727, 0.1576, 0.5577], ["Ta", 0.3387, 0.0211, 0.6625], ["Ta", 0.3619, 0.7528, 0.2753], ["O", 0.0394, 0.8198, 0.4972], ["O", 0.8556, 0.8268, 0.3813], ["O", 0.4328, 0.2947, 0.4372], ["Ta", 0.6523, 0.7279, 0.526], ["O", 0.7089, 0.5246, 0.3902], ["O", 0.4449, 0.8981, 0.8838], ["Ta", 0.8054, 0.1132, 0.5587], ["Ta", 0.8617, 0.1039, 0.6958], ["Ta", 0.794, 0.935, 0.8172], ["O", 0.395, 0.9343, 0.4173], ["O", 0.9862, 0.0547, 0.2232], ["O", 0.2369, 0.4227, 0.524], ["O", 0.978, 0.7174, 0.4169], ["Ta", 0.7563, 0.1798, 0.4313], ["Ta", 0.0003, 0.1479, 0.3614], ["H", 0.3205, 0.7816, 0.1811], ["H", 0.1492, 0.0559, 0.2286], ["H", 0.9384, 0.0689, 0.1957], ["H", 0.9254, 0.0314, 0.2521], ["H", 0.3714, 0.868, 0.9089], ["H", 0.0877, 0.4345, 0.8285], ["H", 0.4549, 0.9809, 0.8669], ["H", 0.2548, 0.5186, 0.8849]]}, "definitions": "The barrier for holes is the channel's valence edge less the insulator's, and that for electrons is the insulator's conduction edge less the channel's. By our own rule, the glass's valence edge passes over one filled level for every 20 anions, which in oxides usually puts it 0.2 to 0.7 eV under the highest, and with nitrogen can put it further. Its conduction edge passes over up to as many empty levels that are spread over fewer than ten atoms.", "run_times": ["r²SCAN and HSE06 on the channel in our DFT code, 2 runs (3 to 12 atoms): 8 to 30 s each on 16 vCPUs (AMD EPYC, Intel Xeon).", "melt, quench and vibrations of the glass with PET-MAD, 6 runs (100 atoms): 1,590 to 1,985 s each on 4 vCPUs (AMD EPYC).", "r²SCAN relaxation of the glass in our DFT code, 6 runs (100 atoms): 165 to 435 s each on 16 vCPUs (AMD EPYC, Intel Xeon).", "levels of the glass in our DFT code, once with HSE06 and twice with dielectric-dependent PBE0, 6 runs (100 atoms): 236 to 501 s each on 16 vCPUs (AMD EPYC).", "melt and quench of the film with PET-MAD, 16 runs (119 atoms): 1,357 to 2,271 s each on 4 vCPUs (AMD EPYC, Intel Xeon).", "relaxation of the sheet on the film with PET-MAD and D3, 16 runs (155 atoms): 177 to 1,495 s each on 4 vCPUs (AMD EPYC, Intel Xeon).", "r²SCAN+rVV10 relaxation of the stack in our DFT code, 16 runs (155 atoms): 76 to 214 s each on 16 vCPUs (AMD EPYC, Intel Xeon)."]}